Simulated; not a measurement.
{"material": "amorphous SiO₂/largely crystalline HfO₂ with an oxide layer of 50% Ce and 50% Po", "family": "dipole layers between amorphous silica and largely crystalline hafnia", "design": {"dopant": "Ce", "codopant": "Po", "share": 50}, "added_cations_1e14_per_cm2": {"Ce": 3.63, "Po": 3.63}, "method": "Learned potentials made this structure. NEP89 quenched the two films, and PET-MAD relaxed them, and then, with every mass set to 25 u, melted the middle of the stack at 5000 K, held it at 3200 K for 4.5 ps, cooled it to 1400 K in 9 ps and then to 100 K, and relaxed it. r²SCAN at 500 eV (PAW, Γ point, dipole correction) then relaxed it for up to 12 steps, towards 0.12 eV/Å. Atoms tagged 0 stayed where the potentials put them, and those tagged 2 moved as one body. The undoped stacks' and crystalline oxides' values were calculated beforehand in the DFT code, with the same PAW files. A threshold shift is the vacuum step of a blank, which is the same stack with a layer of HfO₂, less this stack's.", "check_against_measurements": "This method missed its check: for six elements, differences between mean shifts were 0.32 V off, where 0.25 was allowed and predicting no change gives 0.44. That supports a large change's direction, and not its size. The other quantities are unchecked. No measured shift was compared for Ce. No measured shift was compared for Po.", "limits": "There is no silicon channel, gate metal or fixed charge, and the layer was put at the interface by hand. The potentials have no explicit long-range electrostatics. PET-MAD's energies favour large dipoles more than r²SCAN's do, so it probably exaggerates differences between layers. The slab's free faces can set its gap. The melt's height is fixed by an assumed volume for each oxide, which the added thickness mostly repeats.", "note": "This is one small glass. Its step scatters from glass to glass by 0.6 to 1.2 V, depending on the layer, so only the mean of many is a prediction. A state's shares are as the DFT code divides it among the atoms, and another division would give other shares.", "zero_of_the_shifts": "The blank only adds HfO₂ to HfO₂, which should shift nothing, yet its vacuum step lies 0.26 ± 0.05 V from that of the stack with no layer, for an unknown cause. So the zero of these shifts is unsure by about that much, and those from the blank were mostly more negative than the measured ones.", "threshold_shift_of_all_cells_V": {"mean": -0.741, "standard_error": 0.06, "cells": 122, "mean_from_the_stack_with_no_layer": -0.474}, "r2SCAN": {"vacuum_step_hafnia_less_silica_eV": -0.756, "slab_gap_eV": 0.673, "highest_filled_state_shares": {"O": 0.95, "Si": 0.0, "Hf": 0.05, "Ce": 0.0, "Po": 0.0}, "lowest_empty_state_shares": {"O": 0.03, "Si": 0.0, "Hf": 0.0, "Ce": 0.97, "Po": 0.0}, "threshold_shift_V": -1.139, "largest_force_left_eV_per_angstrom": 0.215, "dopants": {"Ce": {"effective_coordination_number": 5.31, "oxygen_bond_angstrom": 2.263, "share_of_its_oxygens_on_Si": 0.35, "share_of_its_oxygens_on_Hf": 0.53}, "Po": {"effective_coordination_number": 4.12, "oxygen_bond_angstrom": 2.105, "share_of_its_oxygens_on_Si": 0.35, "share_of_its_oxygens_on_Hf": 0.53}}, "Si_O_Si_bridges": 39, "oxygens_on_one_Si": 18, "O_O_bonds": 0}, "structure_from_the_learned_potentials": {"cell_angstrom": [10.5, 10.5, 30.0], "elements": "O O O O Si Si O Si Si Si Si O O Si O O O O Si O O O Si O O O Si Si O Si Si Si Si O O O O Si O O O Si O Si O O O O Si O O O O O O Si Si O Si O O O O O Si O O O O Si O O Hf O O O O O O O O O O O O O O Hf O Hf O Hf O O Hf O O O O O Hf Hf O Hf O O O O O Hf O Hf Hf Hf O Hf O Hf O Hf O O O O O O Hf Hf Hf O Hf O O O Hf Hf Hf O O O O Hf Hf O O O O O O O O O Ce Po Ce O Po O O O O Ce Ce Po O O O Po", "tags": "111001101011111101001001001001000101011101111011100000110100111010100101112111121122211222112212121121212222222112221212121211122212112121121112111111111111111111111111", "positions_angstrom": [[0.963, 2.837, 9.898], [10.36, 2.128, 15.052], [8.931, 0.137, 18.922], [1.158, 9.436, 7.392], [10.282, 9.322, 8.198], [8.675, 9.296, 12.513], [3.662, 8.565, 12.831], [3.871, 9.848, 6.706], [8.763, 6.883, 14.213], [7.702, 5.45, 6.657], [4.036, 0.151, 9.568], [4.275, 6.863, 10.886], [1.048, 5.023, 11.375], [9.356, 6.171, 16.955], [9.603, 6.064, 13.09], [1.325, 5.8, 16.971], [6.388, 6.367, 6.458], [1.84, 7.702, 11.161], [8.786, 3.986, 9.05], [4.925, 8.612, 6.536], [10.153, 4.879, 9.162], [4.45, 1.598, 9.027], [5.206, 7.167, 7.219], [3.386, 0.559, 13.397], [5.641, 7.363, 8.784], [8.546, 9.056, 5.618], [3.206, 7.278, 11.969], [4.771, 2.083, 7.514], [7.656, 3.997, 5.923], [1.064, 4.476, 9.803], [1.164, 9.407, 5.78], [3.706, 4.853, 8.114], [9.131, 0.048, 6.021], [4.876, 4.899, 9.224], [3.899, 6.18, 7.179], [8.406, 3.301, 10.422], [9.299, 10.493, 7.651], [1.009, 2.358, 18.533], [9.073, 0.256, 13.113], [6.637, 5.694, 10.93], [9.624, 7.906, 7.737], [0.703, 8.84, 11.192], [9.702, 3.511, 12.528], [6.348, 0.009, 11.383], [4.696, 9.432, 15.117], [0.422, 7.996, 5.372], [2.943, 0.4, 10.72], [5.29, 4.593, 14.067], [5.468, 6.236, 9.977], [3.931, 3.467, 7.282], [6.352, 2.299, 7.382], [4.395, 0.877, 6.471], [0.125, 0.099, 5.314], [2.744, 9.601, 5.521], [8.189, 8.33, 13.729], [2.318, 0.645, 12.185], [9.46, 7.758, 6.102], [9.844, 8.374, 11.879], [7.792, 2.586, 6.728], [8.871, 6.288, 5.882], [5.131, 2.493, 16.028], [6.638, 1.568, 11.328], [9.528, 4.678, 16.309], [8.246, 1.367, 5.739], [4.404, 9.783, 13.58], [8.867, 2.793, 7.94], [1.494, 2.023, 12.358], [2.251, 5.004, 8.813], [7.91, 5.144, 8.263], [0.114, 4.856, 12.726], [3.472, 9.816, 8.294], [0.225, 9.443, 9.752], [0.743, 3.651, 15.876], [3.86, 10.421, 18.389], [1.329, 9.289, 24.683], [8.219, 5.677, 20.985], [6.181, 8.862, 17.573], [0.83, 3.596, 19.599], [2.9, 4.07, 15.565], [6.572, 5.791, 24.686], [2.8, 9.741, 20.778], [2.033, 2.724, 17.345], [1.644, 7.539, 22.866], [9.387, 9.294, 24.633], [9.383, 5.798, 24.64], [5.639, 5.002, 20.305], [1.702, 8.87, 16.834], [5.424, 0.542, 24.254], [4.174, 4.049, 22.673], [8.016, 5.795, 23.164], [9.932, 6.507, 18.453], [2.218, 9.334, 18.799], [4.174, 0.542, 22.668], [6.899, 4.044, 22.87], [1.664, 5.92, 19.256], [6.898, 0.543, 22.87], [8.504, 9.311, 21.025], [4.13, 5.801, 24.631], [4.474, 2.534, 19.012], [2.7, 7.489, 18.953], [5.428, 4.043, 24.257], [3.948, 4.062, 20.505], [6.898, 7.543, 22.872], [8.287, 2.086, 18.467], [1.647, 0.542, 22.866], [9.426, 0.543, 22.68], [9.386, 2.293, 24.634], [6.572, 9.293, 24.686], [1.644, 4.045, 22.86], [2.762, 9.291, 23.15], [4.131, 9.294, 24.623], [7.095, 9.552, 19.35], [8.544, 1.379, 14.754], [0.181, 0.541, 24.261], [9.425, 4.045, 22.681], [5.423, 7.542, 24.258], [3.1, 2.276, 21.112], [0.182, 4.042, 24.261], [7.385, 6.13, 14.569], [0.179, 7.54, 24.264], [7.539, 7.547, 19.481], [1.328, 5.788, 24.684], [8.909, 2.204, 20.637], [1.328, 2.295, 24.677], [7.804, 2.39, 16.534], [0.995, 4.63, 14.052], [3.995, 3.587, 17.339], [2.764, 5.793, 23.152], [8.014, 9.293, 23.162], [4.131, 2.294, 24.622], [9.606, 4.177, 20.62], [6.572, 2.293, 24.681], [5.761, 10.05, 20.603], [6.638, 0.914, 18.486], [8.016, 2.293, 23.16], [6.96, 5.612, 19.084], [2.763, 2.294, 23.148], [1.291, 0.88, 19.104], [5.787, 10.141, 12.871], [9.426, 7.54, 22.68], [2.743, 5.572, 21.023], [9.372, 7.404, 20.452], [4.136, 0.648, 20.322], [4.173, 7.541, 22.67], [5.319, 9.957, 10.255], [0.319, 8.769, 19.814], [3.999, 6.932, 16.147], [7.714, 6.292, 17.142], [0.225, 5.904, 20.758], [4.56, 3.552, 11.713], [7.326, 0.017, 15.573], [7.461, 2.828, 13.937], [6.54, 3.686, 11.905], [10.181, 0.177, 20.584], [5.948, 7.555, 15.972], [9.66, 7.144, 15.603], [10.16, 1.981, 11.279], [10.128, 2.357, 17.709], [3.19, 4.776, 18.713], [1.182, 9.994, 12.227], [8.254, 4.067, 19.005], [6.861, 4.138, 15.626], [5.571, 0.504, 16.661], [2.015, 7.247, 15.72], [7.668, 9.566, 11.277], [5.685, 4.844, 17.43], [3.02, 6.161, 13.136], [3.394, 4.131, 13.49]]}, "structure_after_r2SCAN": {"cell_angstrom": [10.5, 10.5, 30.0], "elements": "O O O O Si Si O Si Si Si Si O O Si O O O O Si O O O Si O O O Si Si O Si Si Si Si O O O O Si O O O Si O Si O O O O Si O O O O O O Si Si O Si O O O O O Si O O O O Si O O Hf O O O O O O O O O O O O O O Hf O Hf O Hf O O Hf O O O O O Hf Hf O Hf O O O O O Hf O Hf Hf Hf O Hf O Hf O Hf O O O O O O Hf Hf Hf O Hf O O O Hf Hf Hf O O O O Hf Hf O O O O O O O O O Ce Po Ce O Po O O O O Ce Ce Po O O O Po", "tags": "111001101011111101001001001001000101011101111011100000110100111010100101112111121122211222112212121121212222222112221212121211122212112121121112111111111111111111111111", "positions_angstrom": [[0.865, 2.773, 9.836], [10.258, 1.936, 15.066], [8.923, -0.132, 18.968], [1.158, 9.436, 7.392], [10.282, 9.322, 8.198], [8.624, 9.097, 12.54], [3.558, 8.476, 12.99], [3.871, 9.848, 6.706], [8.787, 6.645, 14.211], [7.702, 5.45, 6.657], [4.029, 0.151, 9.57], [4.328, 6.955, 10.927], [1.086, 4.878, 11.381], [9.277, 5.976, 16.962], [9.692, 5.963, 13.07], [1.498, 5.541, 17.035], [6.388, 6.367, 6.458], [1.833, 7.636, 11.204], [8.786, 3.986, 9.05], [4.925, 8.612, 6.536], [10.148, 4.881, 9.193], [4.45, 1.598, 9.027], [5.206, 7.167, 7.219], [3.274, 0.525, 13.396], [5.641, 7.363, 8.784], [8.546, 9.056, 5.618], [3.208, 7.222, 12.016], [4.771, 2.083, 7.514], [7.656, 3.997, 5.923], [1.064, 4.415, 9.782], [1.164, 9.407, 5.78], [3.706, 4.853, 8.114], [9.131, 0.048, 6.021], [4.832, 4.92, 9.261], [3.899, 6.18, 7.179], [8.39, 3.27, 10.401], [9.299, 10.493, 7.651], [0.982, 2.088, 18.518], [8.991, 0.036, 13.176], [6.6, 5.614, 10.951], [9.624, 7.906, 7.737], [0.673, 8.757, 11.19], [9.656, 3.428, 12.498], [6.332, -0.1, 11.449], [4.593, 9.465, 15.206], [0.422, 7.996, 5.372], [2.909, 0.368, 10.704], [5.314, 4.332, 14.019], [5.469, 6.244, 10.002], [3.931, 3.467, 7.282], [6.352, 2.299, 7.382], [4.395, 0.877, 6.471], [0.125, 0.099, 5.314], [2.744, 9.601, 5.521], [8.16, 8.086, 13.74], [2.244, 0.605, 12.15], [9.46, 7.758, 6.102], [9.822, 8.248, 11.867], [7.792, 2.586, 6.728], [8.871, 6.288, 5.882], [5.044, 2.238, 15.999], [6.842, 1.405, 11.401], [9.537, 4.482, 16.341], [8.246, 1.367, 5.739], [4.289, 9.76, 13.659], [8.867, 2.793, 7.94], [1.412, 1.978, 12.29], [2.251, 5.004, 8.813], [7.91, 5.144, 8.263], [0.146, 4.708, 12.724], [3.472, 9.816, 8.294], [0.201, 9.397, 9.761], [0.717, 3.442, 15.857], [3.849, 10.096, 18.458], [1.326, 8.987, 24.721], [8.226, 5.393, 21.008], [6.206, 8.713, 17.66], [0.842, 3.345, 19.571], [2.927, 3.904, 15.522], [6.569, 5.489, 24.724], [2.736, 9.475, 20.815], [1.982, 2.483, 17.303], [1.641, 7.237, 22.904], [9.384, 8.992, 24.671], [9.38, 5.496, 24.678], [5.699, 4.572, 20.353], [1.879, 8.557, 16.824], [5.421, 0.239, 24.292], [4.171, 3.746, 22.711], [8.013, 5.492, 23.202], [9.91, 6.294, 18.425], [2.182, 9.027, 18.834], [4.171, 0.239, 22.706], [6.897, 3.741, 22.908], [1.699, 5.64, 19.285], [6.896, 0.24, 22.908], [8.507, 9.028, 21.074], [4.127, 5.499, 24.669], [4.358, 2.173, 18.918], [2.742, 7.213, 19.013], [5.425, 3.741, 24.296], [3.946, 3.749, 20.539], [6.895, 7.241, 22.91], [8.274, 1.816, 18.536], [1.644, 0.239, 22.904], [9.423, 0.24, 22.718], [9.383, 1.99, 24.673], [6.57, 8.991, 24.724], [1.642, 3.743, 22.898], [2.759, 8.988, 23.188], [4.128, 8.992, 24.661], [7.086, 9.277, 19.476], [8.462, 1.096, 14.858], [0.178, 0.239, 24.299], [9.422, 3.743, 22.719], [5.421, 7.24, 24.296], [3.108, 1.969, 21.137], [0.179, 3.74, 24.3], [7.432, 5.851, 14.529], [0.176, 7.238, 24.302], [7.523, 7.264, 19.514], [1.325, 5.485, 24.722], [8.985, 1.922, 20.659], [1.326, 1.992, 24.715], [7.669, 2.014, 16.612], [0.99, 4.424, 14.054], [3.935, 3.345, 17.345], [2.762, 5.49, 23.191], [8.011, 8.991, 23.2], [4.128, 1.991, 24.66], [9.627, 3.912, 20.665], [6.57, 1.99, 24.72], [5.691, 9.624, 20.701], [6.584, 0.709, 18.759], [8.013, 1.99, 23.198], [6.944, 5.314, 19.121], [2.76, 1.992, 23.186], [1.255, 0.615, 19.11], [5.668, 10.087, 12.911], [9.424, 7.237, 22.718], [2.75, 5.248, 21.054], [9.364, 7.134, 20.479], [4.12, 0.315, 20.402], [4.17, 7.239, 22.708], [5.299, 9.966, 10.278], [0.314, 8.497, 19.85], [4.422, 6.806, 16.093], [7.635, 6.077, 17.129], [0.225, 5.634, 20.746], [4.588, 3.265, 11.714], [7.246, -0.438, 15.625], [7.475, 2.584, 14.031], [6.549, 3.558, 11.954], [10.185, -0.089, 20.62], [6.31, 7.817, 15.817], [9.591, 6.956, 15.629], [10.086, 1.945, 11.227], [10.088, 2.084, 17.717], [3.277, 4.547, 18.756], [1.108, 9.959, 12.182], [8.286, 3.809, 19.027], [6.815, 3.929, 15.684], [5.479, 0.394, 16.909], [2.384, 6.922, 15.831], [7.542, 9.311, 11.366], [5.754, 4.399, 17.531], [3.07, 5.993, 13.07], [3.419, 3.953, 13.45]]}, "run_times": ["melt and quench of 2 cells with the learned potential PET-MAD, 64 runs (168 atoms): 2,161 to 6,933 s each on 4 vCPUs (AMD EPYC, Intel Xeon).", "r²SCAN relaxation, 127 runs (168 atoms): 713 to 6,654 s each on 16 vCPUs (AMD EPYC, Intel Xeon).", "HSE06 single point, 4 runs (168 atoms): 959 to 1,657 s each on 16 vCPUs (AMD EPYC, Intel Xeon).", "r²SCAN relaxation, with no result as it passed its time limit: 21,604 s on 16 vCPUs (Intel Xeon)."]}